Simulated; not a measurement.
{"formula": "Sr3Ga3Ge2SbO14", "space_group": "P321", "property": "Raman spectrum", "method": {"name": "harmonic modes at Γ, from force constants, Born charges and Raman tensors by perturbation theory in r²SCAN, with Placzek's formula for a powder's areas at 532 nm and 300 K, off resonance", "program": "The DFT code, with our own scripts for the modes, their symmetries and their areas", "known_error": "In our tests on 40 insulators, half of 110 measured Raman lines were met within 1.4%, and nine in ten within 7%; the line of largest area was the one that is measured strongest in 8 of 10 crystals (whose spectra we took from memory), and no efficiency was set against a measured one."}, "notes": ["Strongest means of largest area. Widths aren't calculated, and a narrow line may stand taller.", "Only a few kinds of bond are examined in naming a mode's motion, so it may also stretch others.", "Polar modes are given at their transverse frequencies, with only the Raman area that is scattered within about 15 cm⁻¹ of those. Their longitudinal and oblique waves scatter at other frequencies, and are left out of the lines, the total and the shares.", "The values leave out spin–orbit coupling.", "The remaining notes are on the crystal's structure and ground state.", "The gap in r²SCAN is typically 20 to 30% too narrow, by our tests."], "caution": "Some of these results are doubtful; see the notes after them.", "structure": {"cell": {"a": 8.38, "c": 5.13}, "sites": [["Sr", "3e", 0.4284, 0, 0], ["Ga", "3f", 0.7548, 0, 0.5], ["Ge", "2d", "1/3", "2/3", 0.4715], ["Sb", "1a", 0, 0, 0], ["O", "2d", "1/3", "2/3", 0.8059], ["O", "6g", 0.0897, 0.2187, 0.769], ["O", "6g", 0.16, 0.6974, 0.3239]], "relaxed_in": "r²SCAN", "starting_structure": "a calculated one from the Materials Cloud three-dimensional crystals database, as copied in the data set Massive Atomic Diversity"}, "values": {"lines_allowed_by_symmetry": 32, "strongest_line_cm-1": 556, "strongest_line_percent_of_area": 26, "strongest_line_efficiency_1e-9_per_cm_per_sr": 67, "total_efficiency_1e-9_per_cm_per_sr": 260, "lines": [{"frequency_cm-1": 98, "symmetry": "E", "area_percent_of_strongest": 1, "kinetic_energy_and_motion": "Sr 42%, Ga 28%, O 18%"}, {"frequency_cm-1": 110, "symmetry": "E", "area_percent_of_strongest": 13, "kinetic_energy_and_motion": "Sr 40%, Ga 23%, Sb 18%"}, {"frequency_cm-1": 118, "symmetry": "E", "area_percent_of_strongest": 5, "kinetic_energy_and_motion": "Sr 82%"}, {"frequency_cm-1": 124, "symmetry": "A1", "area_percent_of_strongest": 3, "kinetic_energy_and_motion": "Sr 80%"}, {"frequency_cm-1": 127, "symmetry": "E", "area_percent_of_strongest": 4, "kinetic_energy_and_motion": "Sr 34%, Ge 25%, O 23%"}, {"frequency_cm-1": 153, "symmetry": "E", "area_percent_of_strongest": 5, "kinetic_energy_and_motion": "O 47%, Sr 19%, Sb 19%"}, {"frequency_cm-1": 164, "symmetry": "A1", "area_percent_of_strongest": 11, "kinetic_energy_and_motion": "Ge 60%, O 32%"}, {"frequency_cm-1": 177, "symmetry": "E", "area_percent_of_strongest": 3, "kinetic_energy_and_motion": "O 35%, Sr 29%, Ge 23%"}, {"frequency_cm-1": 188, "symmetry": "E", "area_percent_of_strongest": 3, "kinetic_energy_and_motion": "O 50%, Sr 17%"}, {"frequency_cm-1": 197, "symmetry": "A1", "area_percent_of_strongest": "<1", "kinetic_energy_and_motion": "Ga 47%, O 40%"}, {"frequency_cm-1": 225, "symmetry": "E", "area_percent_of_strongest": 2, "kinetic_energy_and_motion": "Ga 66%, O 29%"}, {"frequency_cm-1": 227, "symmetry": "A1", "area_percent_of_strongest": 2, "kinetic_energy_and_motion": "O 89%"}, {"frequency_cm-1": 246, "symmetry": "E", "area_percent_of_strongest": 12, "kinetic_energy_and_motion": "O 78%, Ga 18%"}, {"frequency_cm-1": 271, "symmetry": "E", "area_percent_of_strongest": 9, "kinetic_energy_and_motion": "O 74%, Ga 19%"}, {"frequency_cm-1": 289, "symmetry": "E", "area_percent_of_strongest": 13, "kinetic_energy_and_motion": "O 81%"}, {"frequency_cm-1": 304, "symmetry": "E", "area_percent_of_strongest": 2, "kinetic_energy_and_motion": "O 61%, Sb 20%"}, {"frequency_cm-1": 332, "symmetry": "A1", "area_percent_of_strongest": 24, "kinetic_energy_and_motion": "O 74%, Ga 23%"}, {"frequency_cm-1": 336, "symmetry": "E", "area_percent_of_strongest": 3, "kinetic_energy_and_motion": "O 74%, Ge 21%"}, {"frequency_cm-1": 371, "symmetry": "E", "area_percent_of_strongest": 5, "kinetic_energy_and_motion": "O 85%"}, {"frequency_cm-1": 471, "symmetry": "E", "area_percent_of_strongest": 3, "kinetic_energy_and_motion": "O 87%"}, {"frequency_cm-1": 480, "symmetry": "E", "area_percent_of_strongest": 2, "kinetic_energy_and_motion": "O 78%"}, {"frequency_cm-1": 500, "symmetry": "E", "area_percent_of_strongest": "<1", "kinetic_energy_and_motion": "O 88%"}, {"frequency_cm-1": 517, "symmetry": "A1", "area_percent_of_strongest": 74, "kinetic_energy_and_motion": "O 81%"}, {"frequency_cm-1": 556, "symmetry": "A1", "area_percent_of_strongest": 100, "kinetic_energy_and_motion": "O 99%"}, {"frequency_cm-1": 561, "symmetry": "E", "area_percent_of_strongest": 3, "kinetic_energy_and_motion": "O 82%"}, {"frequency_cm-1": 639, "symmetry": "E", "area_percent_of_strongest": 1, "kinetic_energy_and_motion": "O 92%; stretches Ga–O"}, {"frequency_cm-1": 707, "symmetry": "E", "area_percent_of_strongest": 4, "kinetic_energy_and_motion": "O 90%; stretches Ga–O"}, {"frequency_cm-1": 741, "symmetry": "A1", "area_percent_of_strongest": 10, "kinetic_energy_and_motion": "O 97%; stretches Ga–O"}, {"frequency_cm-1": 742, "symmetry": "E", "area_percent_of_strongest": 2, "kinetic_energy_and_motion": "O 89%; stretches Ge–O and Ga–O"}, {"frequency_cm-1": 790, "symmetry": "A1", "area_percent_of_strongest": 53, "kinetic_energy_and_motion": "O 88%; stretches Ge–O"}, {"frequency_cm-1": 796, "symmetry": "E", "area_percent_of_strongest": "<1", "kinetic_energy_and_motion": "O 90%; stretches Ge–O and Ga–O"}, {"frequency_cm-1": 834, "symmetry": "A1", "area_percent_of_strongest": 9, "kinetic_energy_and_motion": "O 93%; stretches Ge–O and Ga–O"}], "optical_modes_by_where_symmetry_allows_them": {"Raman": "10A1", "infrared": "12A2", "Raman and infrared": "22E"}, "mean_electronic_permittivity": 3.25}, "ground_state": {"method": "r²SCAN", "program": "dft", "energy_above_hull_meV_per_atom": 0, "magnetic_order": "none"}, "notes_on_the_results": {"notes": ["The line at 517 cm⁻¹ is 74% as strong as the strongest, so the calculation's error could make them change places.", "In the vibration at 556 cm⁻¹, with the largest move of an atom taken as 0.1 Å, the first-order changes of length include 0.00 to +0.05 Å for Ga–O (1.83 to 1.87 Å long, and changing most at 1.83), +0.05 Å for Sb–O (1.99 Å long) and −0.10 to 0.00 Å for Sr–O (2.53 to 2.92 Å long, and changing most at 2.53).", "For the three strongest lines, the sites with at least 15% of the kinetic energy are: O2 (99%) in the A1 line at 556 cm⁻¹; O3 (79%) in the A1 line at 517 cm⁻¹; O1 (82%) in the A1 line at 790 cm⁻¹. An element's sites are numbered in the structure's order.", "A separate calculation of its harmonic spectrum, by frozen waves, found no imaginary mode at its own wavevectors."]}, "run_times": {"this_property": ["r²SCAN DFPT Γ-point phonons, permittivity and Born charges with their ground state (23 atoms, 36 k-points, further k-points of its own for the field's response): 70 s on 16 vCPUs (AMD EPYC).", "r²SCAN DFPT Raman tensors and χ⁽²⁾ with their ground state (23 atoms, 12 k-points, 45-point k-mesh for the density and further k-points of its own for the field's response): 82 s on 16 vCPUs (AMD EPYC).", "Together these used 41 vCPU-minutes."]}}